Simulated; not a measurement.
{"formula": "TiMn2", "space_group": "P6_3/mmc", "property": "magnetic ground state among collinear orders", "method": {"name": "r²SCAN", "program": "dft", "known_error": "On metals of V to Ni other than oxides and halides in our tests, it told rightly whether a magnet has a net moment or is an antiferromagnet in 82 of 96, made strong magnets' net moments 14% too large on average, and gave moments to 13 of 22 that have no magnetic order. Its competing phases and elements may have used one too. Put on one zero, their energies agreed within 0.13 meV per atom in nine of ten, but about one magnetic run in fifty ended in another state."}, "notes": ["The moments are spins alone, and a site's is that within a sphere whose radius is about 0.4 of its atom's shortest bond.", "A label such as Mn1 counts that element's sites, in the structure's order.", "r²SCAN can give a metal moments that are too large, or that the real one lacks, and can choose the wrong order."], "caution": "Some of these results are doubtful; see the notes after them.", "values": {"magnetic_order": "antiferromagnetic", "kind_of_order_is_decided_in_this_method": true, "net_moment_μB_per_formula_unit": 0.0, "site_moments_μB": {"Ti": [0.49, -0.49], "Mn1": [2.81, -2.81], "Mn2": [2.85, -2.85, 2.79, -2.79]}, "list_of_orders": [{"order": "the ground state's order (spins opposed in 2/3 of the Mn2–Mn2 pairs at 2.41 Å, all of the Mn1–Mn2 pairs at 2.47 Å and 2/3 of the Mn2–Ti pairs at 2.88 Å)", "energy_meV_per_magnetic_atom": -202}, {"order": "spins opposed in none of the Mn2–Mn2 pairs at 2.41 Å, all of the Mn1–Mn2 pairs at 2.47 Å and all of the Mn2–Ti pairs at 2.88 Å (0.9 μB on Ti)", "energy_meV_per_magnetic_atom": -158}, {"order": "spins opposed in 2/3 of the Mn2–Mn2 pairs at 2.41 Å, 1/3 of the Mn1–Mn2 pairs at 2.47 Å and 2/3 of the Mn2–Ti pairs at 2.88 Å (0.8 μB on Ti)", "energy_meV_per_magnetic_atom": -104}, {"order": "Mn opposed to Ti (spins opposed in none of the Mn2–Mn2 pairs at 2.41 Å, none of the Mn1–Mn2 pairs at 2.47 Å and all of the Mn2–Ti pairs at 2.88 Å) (1.4 μB on Ti)", "energy_meV_per_magnetic_atom": 0}]}, "structure": {"cell": {"a": 4.985, "c": 7.91}, "sites": [["Ti", "4f", "1/3", "2/3", 0.0695], ["Mn", "2a", 0, 0, 0], ["Mn", "6h", 0.8277, 0.6554, 0.25]], "relaxed_in": "r²SCAN", "starting_structure": "a calculated one from the Materials Project"}, "ground_state": {"method": "r²SCAN", "program": "dft", "energy_above_hull_meV_per_atom": 0}, "notes_on_the_results": {"notes": ["By their coarse meshes of k-points, the list's energies can be several meV off.", "Spins are opposed in 2/3 of the Mn2–Mn2 pairs at 2.41 Å and in all of the Mn1–Mn2 pairs at 2.47 Å.", "This is the lowest state found from 41 collinear starts. The list's distances and energies, per Mn, are from rougher runs with fewer k-points, on one structure close to the final one. With the two compared states relaxed and with the full k-points, this state lies 134 meV per Mn below the state whose large Mn spins are parallel. The list leaves out further states, from −101 up.", "In its magnetic order, a distortion strains the crystal by up to 1.7% and shifts atoms by up to 0.09 Å, which is averaged out in the structure that is given.", "In the relaxed state with parallel spins, an ion's moment is under half of its size here, so that difference isn't a coupling of the spins."]}}